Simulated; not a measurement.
{"formula": "Cr5Ge3C", "space_group": "P6_3/mcm", "property": "magnetocrystalline anisotropy and orbital moments", "method": {"name": "r²SCAN with spin–orbit coupling, in the projected form, by second variation, summed by tetrahedra, without the spins' canting", "program": "dft", "known_error": "On 20 ferromagnetic metals in our tests, given their measured structures and orders, it had the measured easy direction for 16 and the anisotropy constant within a factor of two for 10, but another order can reverse its sign. r²SCAN has no unique form for spins that can tilt. On 60 random magnets with small cells, in the DFT code but with smearing, older PAW data and coarser k-meshes, the spin–orbit part in its multicollinear form, which we trust less, differed from the projected form's by a median of 21%, and had the other sign for 6."}, "notes": ["The anisotropy is for 0 K, and includes the dipolar energy. We haven't tested the orbital moments against measurements.", "The remaining notes are on the crystal's structure and ground state.", "r²SCAN puts the magnetic metals Cr, Fe and Co too low in energy beside many of their compounds, so one that has been made can seem unstable, most of all where that element is among its competing phases.", "A non-collinear magnetic order, of which none was calculated, may be lower.", "r²SCAN can give a metal moments that are too large, or that the real one lacks, and can choose the wrong order.", "r²SCAN's large moments on Cr made several metals' volumes over 5% too large in our tests."], "caution": "The crystal's structure or ground state is in some doubt; see the notes after the results.", "structure": {"cell": {"a": 7.249, "c": 5.15}, "sites": [["Cr", "4d", "1/3", "2/3", 0], ["Cr", "6g", 0.2203, 0, 0.25], ["Ge", "6g", 0.5952, 0, 0.25], ["C", "2b", 0, 0, 0]], "relaxed_in": "r²SCAN", "starting_structure": "a calculated one from the Materials Cloud three-dimensional crystals database, as copied in the data set Massive Atomic Diversity"}, "values": {"anisotropy_constant_MJ_per_m3": -0.27, "anisotropy_energy_meV_per_magnetic_atom": -0.04, "easy_plane_at_right_angles_to": "c", "direction_is_clear_of_the_k_point_error": true, "field_that_turns_it_out_of_the_plane_T": 0.77, "spin_magnetisation_T": 0.9, "orbital_moments_μB": {"spins along c": {"Cr1": -0.006, "Cr2": -0.009}, "spins along [1 −1 0]": {"Cr1": -0.007, "Cr2": -0.013}}}, "ground_state": {"method": "r²SCAN", "program": "dft", "energy_above_hull_meV_per_atom": 61, "magnetic_order": "ferrimagnetic"}, "notes_on_the_results": {"notes": ["In the calculated order, spins are opposed in all of the Cr1–Cr1 pairs at 2.57 Å and in none of the Cr2–Cr2 pairs at 2.77 Å. An element's sites are numbered as they come in the structure. The real crystal's pattern can be another.", "Spin–orbit coupling is added to the collinear state by second variation. In r²SCAN the spin moments within atomic spheres are Cr1 2.77 and −1.49; Cr2 2.36; Ge −0.11; C −0.31 and −0.35 μB. The magnetic atoms are taken to be those of Cr1 and Cr2.", "The spins lie in the plane at right angles to c. Along c they cost 0.040 meV per magnetic atom more, so K = −0.275 MJ/m³, to within about 0.009 from the k-points and how they are summed.", "In meV per magnetic atom, the energy along [1 −1 0] less that along c is made of −0.0323 from spin–orbit coupling in second variation with smearing, +0.0026 from removing the smearing and −0.0105 from the dipolar fields between the atoms (without a sample's shape). Half the change in each element's spin–orbit energy is Cr −0.0053, Ge −0.0266, C −0.0002. That splits what two elements cause together equally between them, and would add up to the first part if second order were exact.", "Orbital moments are means over a site's atoms, projected on orthogonalised (Löwdin) atomic orbitals, in second variation, and positive where parallel to the atom's spin.", "As a magnet it has no easy axis, and so no magnetic hardness.", "The dipolar part is summed over the spin density of the run without spin–orbit coupling. It leaves out each atom's field on itself, taking an atom to be all the points that lie nearest to it. With touching spheres as the atoms, it would be −0.0109 meV per magnetic atom, in place of −0.0105.", "In its projected form, r²SCAN sees the spin density only along the direction that is being tested, so a tilt of the spins away from that direction has no exchange field. Symmetry lets the spins cant when they lie along some of these directions. The projected form leaves out the energy of that canting, which can exceed the whole anisotropy, and reverse its sign.", "The finest k-mesh has 1,400 points. The directions' energies are summed on it by tetrahedra, which have no smearing but converge more slowly with the k-mesh. The density, the spin and orbital moments and the elements' shares have a Gaussian smearing of 0.1 eV. The PAW data and the cutoff, of 528 eV, are the defaults of the DFT code.", "The remaining notes are on the crystal's structure and ground state.", "In its magnetic order, a distortion shifts atoms by up to 0.02 Å, which is averaged out in the structure that is given."]}, "run_times": {"this_property": ["r²SCAN single point (18 atoms, 175 k-points, spin-polarised): 64 s on 4 vCPUs (Intel Xeon).", "NumPy and SciPy, dipolar sum over the spin density: 17 s on 4 vCPUs (Intel Xeon).", "r²SCAN single point with force-theorem magnetic anisotropy, continued from the converged state (18 atoms, 175 k-points, 1,400-point k-mesh for the non-self-consistent bands, spin-polarised): 10 min on 4 vCPUs (Intel Xeon).", "Together these used 47 vCPU-minutes."]}}